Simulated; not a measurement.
{"formula": "Li2PbThCl8", "space_group": "P-1", "property": "refractive index and optical absorption", "method": {"name": "r²SCAN+rVV10 by independent particles, moved to HSE06's gap, without excitons, local fields, phonons or spin–orbit coupling", "program": "dft", "known_error": "In our tests on 54 crystals with direct gaps over 1.2 eV, it missed the refractive index measured below the gap by 3% on average, while Abbe numbers were about a quarter too high, and absorption near the edge was often only half the measured."}, "notes": ["If p, d or f levels of Pb form a band edge, spin–orbit coupling mixes them, which can brighten a weak or forbidden transition, though not one that parity forbids, and can shrink the spread between polarisations.", "The onsets share the error of HSE06's gap. In our tests on ten halides of Tl or Pb, HSE06 without spin–orbit coupling missed the measured gap by 0.3 eV on average, either way.", "In our tests on five halides of Tl or Pb, HSE06's gap with the coupling was 0.4 to 1.0 eV narrower than the measured one.", "Coordinates of k are in the reciprocal axes of the conventional cell.", "The remaining notes are on the crystal's structure and ground state.", "Without spin–orbit coupling, the gap in r²SCAN+rVV10 of a halide of Tl or Pb is typically about 10% too narrow.", "With spin–orbit coupling a gap in r²SCAN+rVV10 is usually too narrow, so it needn't be nearer the real one than the gap without."], "caution": "Some of these results are doubtful; see the notes after them.", "values": {"refractive_index_at_long_wavelengths": 1.8, "electronic_permittivity": 3.24, "refractive_index_at_589_nm": 1.84, "refractive_index_at_589_nm_by_polarisation": {"at 32° from b": 1.78, "at 43° from a": 1.86, "at 24° from c": 1.87}, "birefringence_at_long_wavelengths": 0.078, "birefringence_at_589_nm": 0.087, "abbe_number": 31, "onset_of_direct_absorption_at_1_per_μm_eV": 5.12, "onset_above_band_gap_eV": 0.12, "onset_of_direct_absorption_at_10_per_μm_eV": 5.43, "direct_absorption_at_589_nm_per_μm": 0, "efficiency_of_an_ideal_solar_cell_0.5_μm_thick_by_direct_absorption_percent": 0.0}, "structure": {"cell": {"a": 6.291, "b": 6.574, "c": 8.637, "alpha": 71.89, "beta": 90.24, "gamma": 79.31}, "sites": [["Li", "2i", 0.4567, 0.3644, 0.1715], ["Pb", "1a", 0, 0, 0], ["Th", "1b", 0, 0, 0.5], ["Cl", "2i", 0.1114, 0.2398, 0.6767], ["Cl", "2i", 0.1012, 0.2622, 0.2045], ["Cl", "2i", 0.3934, 0.7479, 0.5578], ["Cl", "2i", 0.4205, 0.7381, 0.0529]], "relaxed_in": "r²SCAN+rVV10", "starting_structure": "a calculated one from the Alexandria database"}, "ground_state": {"method": "r²SCAN+rVV10", "program": "dft", "energy_above_hull_meV_per_atom": 84, "magnetic_order": "none"}, "notes_on_the_results": {"notes": ["Every transition is moved up by 0.79 eV, which makes the least direct gap 5.11 eV, as in HSE06. The band gap in HSE06 is 5.00 eV, and without phonons nothing is absorbed between the two.", "The transition across r²SCAN+rVV10's least direct gap, at a point near k = (−0.07, 0.18, 0.52), is forbidden or nearly so: its Kane energy 2|p|²/m is under 0.01 eV. The first transition at that point whose mean Kane energy is 1 eV or more lies 0.35 eV higher.", "Some polarisation reaches 1 per μm at 5.11 eV, and at 5.21 eV all of them do, a spread of 0.10 eV. The first polarisation lies at 25° from b and the last at 14° from c, 83° apart.", "Up to 12 eV, the mean ε₂, smoothed by 0.1 eV, has peaks of 1.3 at 5.6 eV, 6.5 at 6.7 eV and 3.7 at 10.5 eV.", "Spin–orbit coupling, which is left out, narrows the least direct gap by 0.68 eV, and may move the onsets by as much."]}, "run_times": {"this_property": ["HSE06 single point with band energies (12 atoms, 18 k-points, bands at 9 k-points): 11 s on 16 vCPUs (AMD EPYC).", "r²SCAN+rVV10 single point with independent-particle optics (12 atoms, 60 k-points, 116 bands, k·p interpolation between the k-points): 40 s on 16 vCPUs (Intel Xeon).", "r²SCAN+rVV10 single point with independent-particle optics (12 atoms, 60 k-points, 1 k-point for the optics, 42 empty bands): 28 s on 16 vCPUs (Intel Xeon).", "Together these used 21 vCPU-minutes."]}}